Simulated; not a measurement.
{"material": "amorphous Ta₀.₉La₀.₁O₂.₄ on Si", "family": "amorphous insulators on silicon, germanium and other cubic channels", "design": {"channel": "Si", "host": "Ta", "guest": "La", "share": 0.1, "nitrogen": 0}, "what": "one cell of amorphous Ta₀.₉La₀.₁O₂.₄", "formula": "La3Ta27O72", "method": "Quenched from the melt with the learned potential PET-MAD, which also gave the vibrations, and relaxed with its cell in r²SCAN (our DFT code). The gap with vibrations is from one snapshot, so its difference from the gap at rest is noisy. A gap is at Γ. It passes over one filled level for every 20 anions, and up to as many empty ones that are spread over fewer than ten atoms. The optical permittivity is from r²SCAN in VASP.", "check_against_measurements": {"summary": "This method failed its check, against internal photoemission from one group on 12 channels and photoemission from seven groups on silicon. Between channels, a change in the insulator's conduction edge over the channel's valence edge was 0.68 eV off (root mean square), where 0.5 was allowed and predicting no change gives 0.70. A change of insulator was 0.69 eV off for electrons, against 0.64, and 0.87 for holes, against 0.92. Without silica, both were about twice as far off as predicting no change. Against internal photoemission, the conduction edges of insulators other than silica lay 0.5 eV too low on silicon, on average, and 0.5 eV too high on germanium. Barriers for holes were 0.7 eV too high on average, and Al₂O₃'s and HfO₂'s on silicon 0.9 to 2.3 eV too high. Nine of the alloy channels weren't compared, SiGe among them. The channel's gap, which the barrier for electrons subtracts, is unchecked, as are the density, the permittivity and the bonds.", "properties": {}}, "caveats": ["By our own rule, a cell is partly crystallised if its cations' strongest Bragg peak is over half a perfect crystal's. Glassy ones have 0.15 to 0.4 of it, and some lie between.", "The hybrid's gaps of these glasses can miss those of real films by about 2 eV either way. Silica's is 9.9 eV against a measured 8.9 (Afanas'ev and Stesmans, 2000)."], "quench_ps": 13.8, "partly_crystallised": false, "density_g_cm3": 6.946, "optical_permittivity_zz": 4.045, "gap_ev": {"r2scan": 4.137, "hse06": 5.232, "dielectric_dependent_pbe0": 5.974, "dielectric_dependent_pbe0_with_vibrations": 5.478}, "cations": {"La": {"anions_around": 7.0, "median_bond_angstrom": 2.552}, "Ta": {"anions_around": 6.037, "median_bond_angstrom": 1.99}}, "largest_force_left_ev_angstrom": 0.098, "structure_from_learned_potential": {"lattice_angstrom": [[11.74, 0.0, 0.0], [0.0, 11.74, 0.0], [0.0, 0.0, 11.74]], "sites_fractional": [["O", 0.9928, 0.2419, 0.7236], ["O", 0.173, 0.3118, 0.4448], ["O", 0.1155, 0.5117, 0.9148], ["O", 0.9598, 0.2213, 0.5129], ["Ta", 0.7088, 0.0712, 0.0625], ["O", 0.3264, 0.0836, 0.995], ["O", 0.1976, 0.3756, 0.7361], ["O", 0.8975, 0.0137, 0.5172], ["O", 0.65, 0.1685, 0.5754], ["Ta", 0.9914, 0.8485, 0.7588], ["La", 0.5878, 0.093, 0.7499], ["Ta", 0.7669, 0.891, 0.5395], ["O", 0.1524, 0.8157, 0.2967], ["O", 0.1931, 0.8518, 0.0505], ["Ta", 0.2624, 0.1679, 0.4776], ["O", 0.8588, 0.8274, 0.3823], ["O", 0.1369, 0.5667, 0.5493], ["Ta", 0.7084, 0.831, 0.8827], ["O", 0.4313, 0.3936, 0.8671], ["O", 0.6734, 0.9807, 0.4231], ["O", 0.7133, 0.4502, 0.1735], ["O", 0.7943, 0.971, 0.1512], ["O", 0.4659, 0.8527, 0.3914], ["O", 0.5336, 0.591, 0.3593], ["Ta", 0.7222, 0.5889, 0.0797], ["O", 0.1305, 0.1247, 0.877], ["Ta", 0.1941, 0.9787, 0.9462], ["Ta", 0.6064, 0.3413, 0.2082], ["O", 0.6514, 0.3052, 0.3596], ["O", 0.5309, 0.1087, 0.3362], ["O", 0.7089, 0.7486, 0.0163], ["O", 0.2419, 0.4772, 0.2925], ["O", 0.2366, 0.7732, 0.5819], ["O", 0.5782, 0.0006, 0.1301], ["Ta", 0.5214, 0.7389, 0.7473], ["Ta", 0.1044, 0.3829, 0.3052], ["O", 0.3951, 0.2216, 0.1319], ["La", 0.0515, 0.8556, 0.4648], ["Ta", 0.5419, 0.9542, 0.284], ["Ta", 0.9654, 0.1221, 0.3681], ["O", 0.0952, 0.0653, 0.4658], ["O", 0.3534, 0.4649, 0.515], ["Ta", 0.8098, 0.8219, 0.2325], ["O", 0.6991, 0.9415, 0.6698], ["O", 0.2674, 0.1473, 0.3143], ["Ta", 0.5164, 0.716, 0.4533], ["Ta", 0.3083, 0.0904, 0.1696], ["Ta", 0.3839, 0.501, 0.3644], ["Ta", 0.508, 0.5142, 0.9708], ["O", 0.8987, 0.8197, 0.6122], ["O", 0.3746, 0.1816, 0.8002], ["O", 0.0351, 0.233, 0.2792], ["O", 0.3001, 0.011, 0.5358], ["O", 0.7045, 0.9908, 0.9151], ["O", 0.8526, 0.134, 0.9955], ["O", 0.9563, 0.8091, 0.1451], ["O", 0.1553, 0.0435, 0.1224], ["O", 0.4368, 0.8677, 0.6645], ["O", 0.6609, 0.7642, 0.5073], ["O", 0.9425, 0.3304, 0.9209], ["O", 0.0009, 0.987, 0.2835], ["O", 0.0022, 0.4528, 0.3902], ["Ta", 0.0085, 0.1042, 0.6218], ["Ta", 0.2717, 0.4746, 0.868], ["O", 0.4819, 0.6296, 0.8507], ["Ta", 0.0907, 0.887, 0.1761], ["O", 0.3378, 0.5444, 0.9938], ["O", 0.6479, 0.8328, 0.2562], ["O", 0.3854, 0.9634, 0.2182], ["O", 0.789, 0.6656, 0.209], ["O", 0.5557, 0.163, 0.9438], ["O", 0.6767, 0.7212, 0.7554], ["O", 0.6745, 0.21, 0.1442], ["O", 0.0725, 0.7247, 0.752], ["O", 0.6677, 0.5188, 0.9376], ["O", 0.2935, 0.575, 0.7397], ["O", 0.9171, 0.0475, 0.75], ["O", 0.7457, 0.2131, 0.7949], ["O", 0.8802, 0.5506, 0.0232], ["O", 0.0595, 0.4154, 0.1444], ["Ta", 0.2215, 0.2239, 0.792], ["Ta", 0.9987, 0.4505, 0.0029], ["O", 0.4654, 0.3934, 0.2785], ["O", 0.2748, 0.9368, 0.8131], ["O", 0.8093, 0.1451, 0.3486], ["O", 0.8609, 0.8128, 0.8481], ["Ta", 0.2845, 0.9084, 0.6517], ["O", 0.52, 0.3659, 0.0538], ["Ta", 0.6628, 0.155, 0.4228], ["Ta", 0.8853, 0.1842, 0.8468], ["O", 0.2507, 0.3132, 0.9358], ["La", 0.054, 0.3903, 0.588], ["O", 0.0967, 0.9485, 0.6534], ["O", 0.1751, 0.1718, 0.6361], ["O", 0.5423, 0.8605, 0.852], ["O", 0.3936, 0.2224, 0.5197], ["Ta", 0.2807, 0.6078, 0.5794], ["O", 0.5553, 0.5943, 0.1033], ["O", 0.0544, 0.924, 0.8931], ["O", 0.469, 0.6622, 0.603], ["Ta", 0.4236, 0.2425, 0.9684], ["O", 0.3439, 0.6572, 0.4242]]}, "structure_after_r2scan": {"lattice_angstrom": [[10.765, 0.18, -0.053], [0.18, 12.128, 0.117], [-0.053, 0.117, 11.822]], "sites_fractional": [["O", 0.9964, 0.2453, 0.7218], ["O", 0.1972, 0.3011, 0.4484], ["O", 0.1178, 0.5194, 0.9132], ["O", 0.953, 0.2248, 0.5048], ["Ta", 0.6662, 0.0614, 0.0527], ["O", 0.3174, 0.1219, 0.0032], ["O", 0.1857, 0.3914, 0.7256], ["O", 0.8924, 0.0224, 0.5114], ["O", 0.681, 0.188, 0.5621], ["Ta", 0.9802, 0.883, 0.7771], ["La", 0.5746, 0.1334, 0.7177], ["Ta", 0.7544, 0.9065, 0.5419], ["O", 0.1528, 0.8112, 0.2979], ["O", 0.1939, 0.8715, 0.0452], ["Ta", 0.2755, 0.1467, 0.4821], ["O", 0.8557, 0.8356, 0.3769], ["O", 0.127, 0.5717, 0.5465], ["Ta", 0.7028, 0.7905, 0.9139], ["O", 0.433, 0.393, 0.8534], ["O", 0.6514, 0.9866, 0.4169], ["O", 0.721, 0.4223, 0.1825], ["O", 0.7094, 0.9532, 0.1773], ["O", 0.4513, 0.8675, 0.3997], ["O", 0.5543, 0.5914, 0.3546], ["Ta", 0.7429, 0.5669, 0.1136], ["O", 0.1018, 0.1502, 0.8886], ["Ta", 0.186, 0.0081, 0.96], ["Ta", 0.5865, 0.3278, 0.1909], ["O", 0.602, 0.2922, 0.3485], ["O", 0.502, 0.0971, 0.2995], ["O", 0.7409, 0.7376, 0.0622], ["O", 0.2304, 0.4905, 0.3013], ["O", 0.2345, 0.7785, 0.5744], ["O", 0.5029, 0.0191, 0.1098], ["Ta", 0.5316, 0.694, 0.7383], ["Ta", 0.1234, 0.3667, 0.3074], ["O", 0.4233, 0.24, 0.1292], ["La", 0.0589, 0.8674, 0.4639], ["Ta", 0.5332, 0.9434, 0.2732], ["Ta", 0.9521, 0.1275, 0.3646], ["O", 0.1084, 0.0717, 0.4676], ["O", 0.3708, 0.4788, 0.5048], ["Ta", 0.8, 0.8016, 0.233], ["O", 0.6624, 0.9692, 0.6519], ["O", 0.2756, 0.1476, 0.3199], ["Ta", 0.5289, 0.7287, 0.4272], ["Ta", 0.3407, 0.0957, 0.1751], ["Ta", 0.3944, 0.5166, 0.3544], ["Ta", 0.5446, 0.5175, 0.9424], ["O", 0.8962, 0.8428, 0.629], ["O", 0.3632, 0.2009, 0.7971], ["O", 0.0262, 0.2326, 0.2771], ["O", 0.3136, 0.0016, 0.5795], ["O", 0.659, 0.9358, 0.9342], ["O", 0.823, 0.0995, 0.9798], ["O", 0.9457, 0.8403, 0.1462], ["O", 0.1651, 0.0537, 0.1307], ["O", 0.4127, 0.8175, 0.7372], ["O", 0.6708, 0.7743, 0.5088], ["O", 0.9441, 0.3162, 0.9388], ["O", 0.0078, 0.9967, 0.2893], ["O", 0.9985, 0.4349, 0.3783], ["Ta", 0.0048, 0.1131, 0.6169], ["Ta", 0.2782, 0.4875, 0.8472], ["O", 0.5612, 0.5447, 0.7784], ["Ta", 0.1003, 0.8998, 0.1824], ["O", 0.3668, 0.5682, 0.9517], ["O", 0.62, 0.7935, 0.2819], ["O", 0.3545, 0.9462, 0.2275], ["O", 0.8113, 0.6471, 0.2423], ["O", 0.5577, 0.1556, 0.9341], ["O", 0.6828, 0.7562, 0.744], ["O", 0.6675, 0.1902, 0.1374], ["O", 0.1284, 0.8046, 0.7715], ["O", 0.723, 0.5368, 0.9511], ["O", 0.3091, 0.5872, 0.7223], ["O", 0.9043, 0.0556, 0.745], ["O", 0.7456, 0.2318, 0.7969], ["O", 0.9199, 0.5167, 0.0757], ["O", 0.1232, 0.3739, 0.1391], ["Ta", 0.1928, 0.2438, 0.7886], ["Ta", 0.0342, 0.4239, 0.0134], ["O", 0.4543, 0.4227, 0.2387], ["O", 0.2772, 0.9784, 0.8289], ["O", 0.7839, 0.1473, 0.3412], ["O", 0.8724, 0.7968, 0.8644], ["Ta", 0.2675, 0.8949, 0.6888], ["O", 0.547, 0.369, 0.0215], ["Ta", 0.6229, 0.1539, 0.4221], ["Ta", 0.8893, 0.1838, 0.8596], ["O", 0.2362, 0.331, 0.9293], ["La", 0.035, 0.3976, 0.5714], ["O", 0.0918, 0.9703, 0.6558], ["O", 0.1842, 0.1805, 0.6326], ["O", 0.548, 0.7085, 0.9085], ["O", 0.4459, 0.1647, 0.5087], ["Ta", 0.2827, 0.6215, 0.5621], ["O", 0.568, 0.5771, 0.0965], ["O", 0.0281, 0.9625, 0.9099], ["O", 0.4797, 0.6722, 0.5798], ["Ta", 0.4222, 0.2562, 0.9599], ["O", 0.3423, 0.6669, 0.4035]]}, "run_times": ["r²SCAN and HSE06 on the channel's crystal in our DFT code (8 atoms): 26 s on 16 vCPUs (Intel Xeon).", "melt, quench and vibrations of the glass with PET-MAD, 6 runs (102 atoms): 1,970 to 2,643 s each on 4 vCPUs (AMD EPYC).", "r²SCAN relaxation of the glass in our DFT code, 6 runs (102 atoms): 142 to 890 s each on 16 vCPUs (AMD EPYC, Intel Xeon).", "levels of the glass in our DFT code, once with HSE06 and twice with dielectric-dependent PBE0, 6 runs (102 atoms): 246 to 553 s each on 16 vCPUs (AMD EPYC).", "melt and quench of the insulator on the channel with PET-MAD, 10 runs (206 atoms): 891 to 1,404 s each on 16 vCPUs (AMD EPYC).", "r²SCAN relaxation of the stack in our DFT code, 10 runs (206 atoms): 92 to 307 s each on 16 vCPUs (AMD EPYC, Intel Xeon)."]}